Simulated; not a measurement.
{"formula": "MgPd2PtO6", "space_group": "Cmmm", "property": "surface energy and work function", "of": {"face": "(0 0 1)", "terminations": ["Pd2O2, with MgPtO4 at 1.58 Å beneath it as cut", "MgPtO4, with Pd2O2 at 1.58 Å beneath it as cut"]}, "method": {"name": "r²SCAN on a slab", "program": "dft", "known_error": "In our r²SCAN tests, work functions were 0.2 eV too low on average and up to 0.7 (37 faces of 16 crystals), and five elements' mean surface energies within 21% of measurement; compounds' are untested."}, "notes": ["The surface stress is rough: in our test on one face of a metal, it went from 0.8 to 1.9 N/m with the mesh and the thickness.", "The cut breaks 11.4 Pd–O (2.02 Å) and 5.7 Mg–O (2.16 Å) bonds per nm², for the two new faces together.", "The slab's two sides differ, so its energy and stress are their means, and any pair of numbers is in the order of the terminations.", "The slab is bare and stoichiometric. A learned potential (PET-OMat) chose its cut and starting positions, from which r²SCAN relaxed it, with its middle held. A reconstruction may have been missed, and no other thickness was tried.", "The values leave out spin–orbit coupling."], "caution": "The crystal's structure or ground state is in some doubt; see the notes after the results.", "values": {"mean_surface_energy_J_per_m2": 1.66, "work_function_eV": [4.92, 5.95], "mean_tensile_surface_stress_averaged_over_directions_N_per_m": 0.8, "outer_atoms_move_out_from_slab_middle_A": [{"Pd": 0.05, "O": 0.1}, {"Mg": -0.19, "Pt": -0.28, "O": -0.06}]}, "structure": {"cell": {"a": 7.094, "b": 9.887, "c": 3.153}, "sites": [["Mg", "2a", 0, 0, 0], ["Pd", "4f", 0.25, 0.25, 0.5], ["Pt", "2b", 0.5, 0, 0], ["O", "4j", 0, 0.149, 0.5], ["O", "8p", 0.2101, 0.3737, 0]], "relaxed_in": "r²SCAN", "starting_structure": "a calculated one from the Open Quantum Materials Database", "slab": {"atoms": 40, "thickness_A": 12.6, "surface_cell": {"a": 6.08, "b": 6.08, "gamma": 108.7}}}, "ground_state": {"method": "r²SCAN", "program": "dft", "energy_above_hull_meV_per_atom": 39, "magnetic_order": "none"}, "notes_on_the_results": {"notes": ["The remaining notes are on the crystal's structure and ground state.", "In r²SCAN, a gap as narrow as this crystal's is often half the real one, or less.", "Spin–orbit coupling takes the ground state's density of states at the Fermi level from 0.00 to 0.06 per eV per atom."]}, "run_times": {"this_property": ["The learned potential PET-OMat, first guess at the structure, which DFT may not use (10 atoms): 11 s on 4 vCPUs (Intel Xeon).", "The learned potential PET-OMat, screening and relaxations of candidate slabs, 3 runs (at most 112 atoms): from 49 s (1 face) to 9.3 min (13 faces) on 16 vCPUs, summing to 12 min.", "r²SCAN relaxation in a fixed cell, 4 runs (cell with vacuum): from 23 s (40 atoms, 36 k-points, 7 steps) to 3.8 min (60 atoms, 36 k-points, 7 steps) on 16 vCPUs, summing to 6.7 min.", "r²SCAN single point, 8 runs: from 8 s (10 atoms, 1,600 k-points) to 76 s (40 atoms, 81 k-points, cell with vacuum) on 16 vCPUs, summing to 5.1 min.", "r²SCAN single point with band energies (40 atoms, 64 k-points, bands at 13 k-points, cell with vacuum): 71 s on 16 vCPUs (Intel Xeon).", "Together these used 6.6 vCPU-hours.", "These runs were for 4 cuts of its faces together."]}}